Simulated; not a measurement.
{"formula": "TiPt3", "space_group": "Pm-3m", "property": "dilute substitutional solute", "of": {"solute": "As"}, "method": {"name": "r²SCAN supercell, relaxed in a fixed cell and corrected for its strain", "program": "dft", "known_error": "In pure non-magnetic metals, plain r²SCAN missed 22 measured heats of solution by 0.13 eV on average and up to 0.5, 32 changes of volume by 0.6 Å³ and up to 3.8, with transition metals' the worst, and 18 bindings with a vacancy by 0.07 eV and up to 0.2, and all three heats at saturation were 0.3 to 0.7 eV too high; no compound was checked."}, "notes": ["One atom of As took the place of one of Ti or Pt in a supercell of 48 atoms that repeats every 9.6 Å, and the atoms were relaxed in the fixed cell. Each of two unlike sites was calculated.", "The values leave out spin–orbit coupling."], "values": {"replaces": "Ti", "heat_of_solution_from_its_element_eV": 0.7, "chemical_potential_of_the_replaced_atom_for_that_heat_from_its_element_eV": -3.2, "heat_of_solution_at_saturation_eV": 1.51, "change_of_volume_Å3_per_solute_atom": 2.7, "strongest_binding_with_a_neighbouring_vacancy_eV": 0.01, "that_vacancy_is_of": "Ti"}, "structure": {"cell": {"a": 3.921}, "sites": [["Ti", "1a", 0, 0, 0], ["Pt", "3c", 0, 0.5, 0.5]], "relaxed_in": "r²SCAN", "starting_structure": "a measured one from the Crystallography Open Database"}, "ground_state": {"method": "r²SCAN", "program": "dft", "energy_above_hull_meV_per_atom": 0, "magnetic_order": "none"}, "notes_on_the_results": {"notes": ["Its heat of solution on Ti is 0.70 eV, counted from black As (space group Cmce, not its usual form). That is for the growth of the host that favours the solute most, with a chemical potential, counted from the element at 0 K, of −3.20 eV for Ti, in equilibrium with solid TiPt₅ from Alexandria. The heat would be 1.95 eV on Pt, in the growth that favours each. So those differences needn't be site preferences. The As prefers the site of Ti to that of Pt by 1.80 eV where the host is grown poorest in Ti, and the site of Pt to that of Ti by 0.40 eV where it is poorest in Pt. At saturation the heat on Ti is 1.51 eV, with chemical potentials, counted from the elements at 0 K, of −0.81 eV for As and −3.20 eV for Ti, in equilibrium with solid PtAs₂ from the Materials Project and solid TiPt₅ from Alexandria. That heat depends on how stable solid TiPt₅ really is, for which only a predicted structure was used. The higher the heat at saturation, the less dissolves.", "With the As on Ti, relaxing moves the nearest atoms: 12 Pt by 0.05 Å outwards. The As stays on the site, and as nearest neighbours has 12 Pt at 2.83 Å. By the cell's stress and the host's bulk modulus, each atom of As would swell the crystal by 2.7 Å³, or 18% of a mean atom's volume. This state has no moments, and no run started with one on the solute.", "On Pt the As would change the volume by +2.8 Å³, and has 8 Pt at 2.79 Å and 4 Ti at 2.82 Å.", "Its binding energy with a vacancy of Ti at 3.92 Å is 0.01 eV, which is too little to tell from none. There the As, which is on Ti, moves 0.48 Å towards the empty site. That is counted from the solute and the vacancy in cells of their own, with every cell corrected for its strain. A lone vacancy takes −0.57 eV on Ti and 1.74 eV on Pt, in the growth for which the heat of solution is given.", "With a vacancy of Pt at 2.77 Å, the As moves over half way into the empty site, and the cell lies 1.62 eV under the two apart. That can part into other defects than those two, so it isn't counted as a binding, though it may be bound.", "No site between the atoms was calculated. Each cell was relaxed again after the As, or a lone vacancy's neighbour, had been pushed 0.3 Å off its place, so that no symmetry could hold it. That gained no more than 0.02 eV. A lower form may still have been missed. Zero-point motion and the entropy of vibrations are left out."]}, "run_times": {"this_property": ["Choice of a supercell: 4 s on 16 vCPUs (AMD EPYC).", "r²SCAN single point (4 atoms, 2,592 k-points): 34 s on 4 vCPUs (Intel Xeon Platinum 8259CL).", "r²SCAN single point, 2 runs (4 atoms, 2,592 k-points): 26 to 60 s each on 4 vCPUs (Intel Xeon).", "r²SCAN single point, 12 runs: from 36 s (47 atoms, 3×3×3 k-mesh, spin-polarised) to 4.7 min (47 atoms, 6×6×6 k-mesh) on 16 vCPUs (AMD EPYC), summing to 25 min.", "r²SCAN relaxation in a fixed cell, 18 runs (3×3×3 k-mesh): from 19 s (48 atoms, 4 steps) to 3.6 min (47 atoms, 14 steps) on 16 vCPUs (AMD EPYC), summing to 20 min.", "Together these used 12 vCPU-hours.", "Its runs, timed or not, include those on the perfect crystal, but not any shared ones behind its elements' energies and its competing phases."]}}